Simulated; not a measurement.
{"formula": "Pd2HfIn", "space_group": "Fm-3m", "property": "relaxed structure and ground state", "method": {"name": "rev-vdW-DF2", "program": "VASP 6.6.1", "in_general": "The crystal is relaxed with density functional theory in VASP, a plane-wave PAW code, using rev-vdW-DF2, a nonlocal van der Waals functional, with spin. DFT starts from a learned potential's guess (PET-MAD or PET-OMat) where that lies near the starting structure, and from the starting structure too where the guess goes far. A few collinear magnetic orders are tried wherever a moment survives, and the relaxation keeps the starting symmetry unless such an order lowers it. All this is at 0 K, for perfectly ordered crystals, without zero-point energy, spin–orbit coupling or a Hubbard U. VASP gives the energies, forces and stresses, and our own optimiser moves the atoms and the cell, with the stress corrected for the finite cutoff."}, "values": {"volume_Å3_per_atom": 17.54, "density_g_per_cm3": 11.98, "formation_energy_eV_per_atom": -0.695, "band_gap_eV": 0.0, "magnetic_order": "none"}, "structure": {"cell": {"a": 6.547}, "sites": [["Pd", "8c", 0.25, 0.25, 0.25], ["Hf", "4a", 0, 0, 0], ["In", "4b", 0.5, 0.5, 0.5]], "relaxed_in": "rev-vdW-DF2", "starting_structure": "a calculated one from the Materials Cloud three-dimensional crystals database, as copied in the data set Massive Atomic Diversity", "before_relaxation": {"space_group": "Fm-3m", "cell": {"a": 6.502}, "sites": [["Pd", "8c", 0.25, 0.25, 0.25], ["Hf", "4a", 0, 0, 0], ["In", "4b", 0.5, 0.5, 0.5]]}}, "notes_on_the_results": {"notes": ["Relaxed Pd₂HfIn: space group Fm-3m, 4 atoms in the primitive cell, 17.54 Å³ per atom, 11.98 g/cm³", "Neighbours: Pd has 4 In at 2.84 Å, 4 Hf at 2.84 Å and 6 Pd at 3.27 Å. Hf has 8 Pd at 2.84 Å and 6 In at 3.27 Å. In has 8 Pd at 2.84 Å and 6 Hf at 3.27 Å.", "Formation energy: −0.695 eV per atom, from fcc Pd (space group Fm-3m, ferromagnetic in rev-vdW-DF2, unlike the real metal), hcp Hf (space group P6_3/mmc) and tetragonal In (space group I4/mmm).", "Magnetism: no moments. No lower state came from starting with parallel spins.", "Band gap (rev-vdW-DF2): none, so it is a metal. The density of states at the Fermi level, averaged over about 0.1 eV, is 0.59 per eV per atom."]}, "run_times": {"this_calculation": ["VASP, rev-vdW-DF2 single point, 3 runs (4 atoms, light settings): from 21 s (4×4×4 k-mesh, spin-polarised) to 35 s (7×7×7 k-mesh, spin-polarised) on 16 vCPUs, summing to 80 s.", "The learned potential PET-OMat, finite-difference Hessian to precondition DFT's relaxation, 2 runs (4 atoms): 7 to 8 s each on 4 vCPUs (AMD EPYC).", "VASP, rev-vdW-DF2 relaxation, 2 runs (4 atoms, 3 steps): 1.9 min (7×7×7 k-mesh) and 2.4 min (12×12×12 k-mesh) on 16 vCPUs (AMD EPYC).", "VASP, rev-vdW-DF2 single point with band energies (4 atoms, 9×9×9 k-mesh, bands at 72 k-points): 50 s on 16 vCPUs (Intel Xeon).", "Together these used 1.7 vCPU-hours."]}}